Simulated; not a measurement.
{"formula": "Ca2Pd3Al", "space_group": "R-3m", "property": "plasma frequency and Fermi velocity", "method": {"name": "r²SCAN", "program": "The DFT code and BoltzTraP2 26.3.1", "known_error": "In our tests on 28 metals, its plasma frequencies missed the measured ones by 13% in the median and were mostly too high, most of all in the magnets Fe and FeSn, at 1.7 and 2.6 times the measured."}, "notes": ["BoltzTraP2 interpolated the bands from 1469 irreducible k-points. The sums over the Fermi surface are at 300 K, without spin–orbit coupling. The plasma frequency is Drude's, unscreened. All electrons are taken to have one mean free path λ, which isn't calculated. Correlations that make electrons heavier are left out."], "values": {"plasma_frequency_eV": 4.45, "rms_fermi_velocity_1e5_m_per_s": 5.94, "resistivity_times_mean_free_path_1e-16_ohm_m2": 15.7, "lowest_plasma_frequency_eV": 3.85, "highest_plasma_frequency_eV": 5.45, "resistivity_times_mean_free_path_along_best_axis_1e-16_ohm_m2": 11.2, "resistivity_times_mean_free_path_along_worst_axis_1e-16_ohm_m2": 19.7}, "structure": {"cell": {"a": 5.668, "c": 12.194}, "sites": [["Ca", "6c", 0, 0, 0.3718], ["Pd", "9d", 0.5, 0, 0.5], ["Al", "3a", 0, 0, 0]], "relaxed_in": "r²SCAN", "starting_structure": "a calculated one from the Alexandria database"}, "ground_state": {"method": "r²SCAN", "program": "dft", "energy_above_hull_meV_per_atom": 0, "magnetic_order": "none"}, "notes_on_the_results": {"notes": ["The plasma frequency is 3.85 eV in the ab plane and 5.45 along c, with a root mean square of 4.45. On their own k-mesh, these sums have 0.40 states per eV and atom at the Fermi level.", "The resistivity times λ is 19.7 × 10⁻¹⁶ Ω m² in the ab plane and 11.2 along c, with a harmonic mean of 15.7."]}, "run_times": {"this_property": ["r²SCAN single point with band energies, 2 runs (6 atoms, 500 k-points): 11 s (bands at 77 k-points) and 19 s (bands at 231 k-points) on 4 vCPUs (AMD EPYC).", "r²SCAN single point with band energies, 5 runs (6 atoms, 500 k-points): from 10 s (bands at 320 k-points) to 19 s (bands at 1,469 k-points) on 16 vCPUs (AMD EPYC), summing to 63 s.", "BoltzTraP2, band interpolation and Boltzmann transport, 4 runs (6 atoms, 3 bands): from 5 s (77 irreducible k-points) to 14 s (1,469 irreducible k-points) on 4 vCPUs (Intel Xeon), summing to 31 s.", "Together these used 21 vCPU-minutes."]}}